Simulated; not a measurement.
{"formula": "Y6S5", "space_group": "C2/m", "property": "surface energy and work function", "of": {"face": "(0 0 1)", "terminations": ["2 S, with 3 Y at 1.59 Å beneath it as cut", "3 Y, with 3 S at 1.58 Å beneath it as cut"]}, "method": {"name": "r²SCAN on a slab", "program": "dft", "known_error": "In our r²SCAN tests, work functions were 0.2 eV too low on average and up to 0.7 (37 faces of 16 crystals), and five elements' mean surface energies within 21% of measurement; compounds' are untested."}, "notes": ["The surface stress is rough: in our test on one face of a metal, it went from 0.8 to 1.9 N/m with the mesh and the thickness.", "The cut breaks 15.3 Y–S (2.74 to 2.75 Å) bonds per nm², for the two new faces together.", "The slab's two sides differ, so its energy and stress are their means, and any pair of numbers is in the order of the terminations.", "The slab is bare and stoichiometric. A learned potential (PET-OMat) chose its cut and starting positions, from which r²SCAN relaxed it, with its middle held. A reconstruction may have been missed, and no other thickness was tried."], "values": {"mean_surface_energy_J_per_m2": 1.2, "work_function_eV": [4.74, 3.82], "mean_tensile_surface_stress_averaged_over_directions_N_per_m": 0.5, "outer_atoms_move_out_from_slab_middle_A": [{"S": -0.06}, {"Y": -0.04}]}, "structure": {"cell": {"a": 6.728, "b": 11.633, "c": 6.728, "beta": 109.52}, "sites": [["Y", "4i", 0.2487, 0, 0.7541], ["Y", "8j", 0.2496, 0.1679, 0.2501], ["S", "2a", 0, 0, 0], ["S", "4g", 0, 0.3315, 0], ["S", "4h", 0, 0.1657, 0.5]], "relaxed_in": "r²SCAN", "starting_structure": "a calculated one from the Alexandria database", "slab": {"atoms": 22, "thickness_A": 12.7, "surface_cell": {"a": 6.72, "b": 6.72, "gamma": 119.9}}}, "ground_state": {"method": "r²SCAN", "program": "dft", "energy_above_hull_meV_per_atom": 0, "magnetic_order": "none"}, "notes_on_the_results": {"notes": ["Another cut of this face gives 1.19 J/m²."]}, "run_times": {"this_property": ["The learned potential PET-OMat, first guess at the structure, which DFT may not use (11 atoms): 11 s on 4 vCPUs (AMD EPYC).", "The learned potential PET-OMat, screening and relaxations of candidate slabs, 3 runs (at most 112 atoms): from 30 s (1 face) to 3.0 min (17 faces) on 16 vCPUs (AMD EPYC), summing to 4.3 min.", "r²SCAN relaxation in a fixed cell, 4 runs (cell with vacuum): from 38 s (44 atoms, 20 k-points, 5 steps) to 53 s (44 atoms, 24 k-points, 6 steps) on 16 vCPUs, summing to 3.0 min.", "r²SCAN single point, 8 runs: from 14 s (11 atoms, 891 k-points) to 78 s (44 atoms, 35 k-points, cell with vacuum) on 16 vCPUs, summing to 5.3 min.", "Together these used 3.4 vCPU-hours.", "These runs were for 4 cuts of its faces together."]}}